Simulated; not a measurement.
{"formula": "NaAlF4", "space_group": "Cmcm", "property": "elastic stiffness", "method": {"name": "r²SCAN, from the stresses under strains of about 1% with the atoms relaxed, at 0 K", "program": "dft", "known_error": "In our tests of r²SCAN on semiconductors and insulators without moments, the bulk modulus was typically 6% from the measured one (167 crystals), and the shear modulus 4%, mostly too high (57)."}, "notes": ["The constants are the independent ones, in Voigt's notation, with x along a and y in the plane of a and b.", "The first three moduli are a polycrystal's, as Hill's means of Reuss's and Voigt's bounds, and they give the sound speeds and the Debye temperature. The hydrostatic bulk modulus is a single crystal's, in the limit of zero pressure. The minimum conductivity is Cahill's estimate of what vibrations alone would carry in the same solid fully disordered, at high temperature, and isn't the crystal's.", "An elastically stable crystal can still have unstable vibrations.", "The remaining notes are on the crystal's structure and ground state.", "The gap of a halide in r²SCAN is typically 25 to 35% too narrow, by our tests."], "values": {"bulk_modulus_GPa": 74.3, "shear_modulus_GPa": 44.7, "young_modulus_GPa": 112, "poisson_ratio": 0.25, "elastically_stable": true, "elastic_constants_GPa": {"C11": 218, "C12": 38.2, "C13": 48.2, "C22": 106, "C23": 33.8, "C33": 136, "C44": 29.7, "C55": 53.4, "C66": 38.0}, "density_g_per_cm3": 2.95, "hydrostatic_bulk_modulus_GPa": 70.8, "bulk_modulus_bounds_GPa": [70.8, 77.9], "shear_modulus_bounds_GPa": [42.5, 46.9], "universal_anisotropy_index": 0.62, "bulk_over_shear_modulus": 1.66, "young_moduli_along_x_y_z_GPa": [194, 94.4, 119], "linear_compressibilities_along_x_y_z_per_TPa": [2.29, 7.07, 4.77], "longitudinal_sound_speed_km_per_s": 6.74, "transverse_sound_speed_km_per_s": 3.89, "mean_sound_speed_km_per_s": 4.32, "debye_temperature_K": 565, "minimum_lattice_thermal_conductivity_W_per_m_K": 1.6}, "structure": {"cell": {"a": 3.622, "b": 14.913, "c": 5.251}, "sites": [["Na", "4c", 0, 0.3046, 0.25], ["Al", "4c", 0, 0.0852, 0.25], ["F", "4a", 0, 0, 0], ["F", "4c", 0, 0.581, 0.25], ["F", "8f", 0, 0.1701, 0.487]], "relaxed_in": "r²SCAN", "starting_structure": "a measured one from the Crystallography Open Database"}, "ground_state": {"method": "r²SCAN", "program": "dft", "energy_above_hull_meV_per_atom": 2, "magnetic_order": "none"}, "run_times": {"this_property": ["r²SCAN relaxation in a fixed cell for the elastic constants, 6 runs (12 atoms, 120 k-points): from 7 s (4 steps) to 21 s (5 steps) on 16 vCPUs, summing to 62 s.", "r²SCAN relaxation in a fixed cell for the elastic constants (12 atoms, 120 k-points, 2 steps): 10 s on 4 vCPUs (AMD EPYC).", "Together these used 17 vCPU-minutes."]}}